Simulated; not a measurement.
{"formula": "CaB4S7", "space_group": "Pmn2_1", "property": "point defect", "of": {"defect": "B on S's site", "site": ["S", "4b", 0.2402, 0.8385, 0.5111]}, "method": {"name": "HSE06 supercell at one k-point, with the atoms held where r²SCAN left them after a search in PBEsol, and corrected for its size", "program": "VASP 6.6.1, with our DFT code for the band gap and the permittivities, and pydefect 0.10.1 for the correction"}, "notes": ["The remaining notes are on the crystal's structure and ground state.", "The gap in r²SCAN is typically 20 to 30% too narrow, by our tests."], "caution": "Some of these results are doubtful; see the notes after them.", "structure": {"cell": {"a": 13.165, "b": 5.469, "c": 5.27}, "sites": [["Ca", "2a", 0, 0.1569, 0], ["B", "4b", 0.1228, 0.6694, 0.3721], ["B", "4b", 0.2475, 0.1744, 0.389], ["S", "2a", 0, 0.8238, 0.4878], ["S", "4b", 0.1232, 0.3328, 0.4668], ["S", "4b", 0.1255, 0.7124, 1.0106], ["S", "4b", 0.2402, 0.8385, 0.5111]], "relaxed_in": "r²SCAN", "starting_structure": "a calculated one from the Alexandria database"}, "values": {"host_band_gap_eV": 3.77, "stable_charges": [3, 2, 1, -1, -2, -3], "further_charges_may_be_stable": true, "transition_levels": [{"charges": "+3/+2", "above_valence_band_eV": 0.05, "below_conduction_band_eV": 3.73}, {"charges": "+2/+1", "above_valence_band_eV": 0.29, "below_conduction_band_eV": 3.48}, {"charges": "+1/-1", "above_valence_band_eV": 1.12, "below_conduction_band_eV": 2.66}, {"charges": "-1/-2", "above_valence_band_eV": 3.11, "below_conduction_band_eV": 0.67}, {"charges": "-2/-3", "above_valence_band_eV": 3.75, "below_conduction_band_eV": 0.03}]}, "ground_state": {"method": "r²SCAN", "program": "our DFT code", "energy_above_hull_meV_per_atom": 43, "magnetic_order": "none"}, "notes_on_the_results": {"notes": ["Charges from +3 to −3 were calculated, in a supercell of 96 atoms whose images lie 10.9 Å apart. There, at one mean-value k-point, away from Γ, VASP relaxed 24 defect structures with PBEsol, and then, with r²SCAN, the best at each charge that the defect held. A relaxation stops, often at its first step in the second functional, once it is predicted to gain under 4 meV more in the first or 8 meV in the second, and that gain is counted. One that runs out of steps may have up to 50 meV left. The size correction (after Kumagai and Oba) uses a static permittivity of 11.1 to 17.9 by axis. Of three sites it is on the one that is lowest at a charge of −3, by 1.89 and 2.09 eV in PBEsol. Its other charges were started only there, and on another site its levels may differ. Of the four sites that S has, only three were calculated.", "VASP then ran HSE06 on eight of the defect's structures and on the perfect cell, with the atoms held. Those are the states that were stable in r²SCAN or might become so, and the hybrid hasn't tested any other charge. The valence-band top is the perfect cell's highest level, moved by r²SCAN's step from its k-point to the true top, and the gap of 3.8 eV is HSE06's by our DFT code.", "As the Fermi level rises through the gap, the defect's charge seems to go from +3 to +2, then +1, then −1, then −2, then −3. (+3/+2) lies 0.05 eV above the valence-band top and 3.73 eV below the conduction-band bottom. (+2/+1) lies 0.29 eV above the valence-band top and 3.48 eV below the conduction-band bottom. (+1/−1) lies 1.12 eV above the valence-band top and 2.66 eV below the conduction-band bottom. It takes more than one electron at once (negative U), and there the charge 0 lies 0.34 eV higher. (−1/−2) lies 3.11 eV above the valence-band top and 0.67 eV below the conduction-band bottom. (−2/−3) lies 3.75 eV above the valence-band top and 0.03 eV below the conduction-band bottom.", "Counting from the valence-band top, the study from r²SCAN's energies, in the same gap, has (+3/+2) at 0.21 eV; (+2/+1) at 0.49 eV; (+1/−1) at 1.14 eV; (−1/−2) at 3.01 eV; (−2/−3) at 3.73 eV. Not all of that study's levels are settled.", "At a charge of −3, it has 3 B at 1.67 to 1.70 Å, where S had 3 B at 1.94 to 2.00 Å, and one Ca atom has moved 0.9 Å towards the defect's site. At a charge of −2, with one unpaired electron and 52% of the atoms' spin on one B, it has 3 B at 1.72 Å, where S had 3 B at 1.94 to 2.00 Å, and lies 0.3 Å off the site. At a charge of −1, it has 3 B at 1.73 Å, where S had 3 B at 1.94 to 2.00 Å, and lies 0.4 Å off the site. At a charge of +1, it has 2 B at 1.65 to 1.70 Å and 1 S at 1.90 Å, where S had 3 B at 1.94 to 2.00 Å (of which 1 B is now 3.12 Å away), and lies 0.8 Å off the site. At a charge of +2, with one unpaired electron and 75% of the atoms' spin on three B and four S, it has 2 B at 1.74 to 1.81 Å and 1 S at 1.96 Å, where S had 3 B at 1.94 to 2.00 Å (of which 1 B is now 3.48 Å away), and lies 1.1 Å off the site, and one S atom has moved 0.9 Å towards the defect's site.", "That near the valence-band top, and at so high a charge, (+3/+2) and (+2/+1) may not lie in the gap at all, given the error of the correction for the cell's size. That near the conduction-band bottom, and at so high a charge, (−2/−3) may not lie in the gap at all, given the error of the correction for the cell's size.", "No charge more positive than +3 was calculated, though it may reach one, so a level may be missing. Only the nearest neighbours are listed, so longer bonds may be left out.", "The study in r²SCAN has these doubts, which the hybrid hasn't tested. A separate search, for the crystal's doping limits, found this defect lower, with a formation energy at the valence-band top of 0.63 eV at a charge of +3, though perhaps on another site. So a stable charge or a level may be missing or wrong here.", "In the study in r²SCAN, the last hole at a charge of +3 is bound hardly more deeply, if at all, than one that traps itself in the perfect crystal, which gains 0.28 eV with its self-interaction avoided. So it may belong or pass to the host, and that charge may not be stable. HSE06 often makes so wide a gap too narrow, by a few tenths of an eV or, in the widest, by over 2 eV, so levels may lie further from one edge or both than is given, and one just inside the true gap may be missed."], "on_the_method": {"known_error": "This sort of defect wasn't checked systematically, but donors' levels deeper than 0.1 eV were 0.3 eV from measured ones on average, and anion vacancies' 0.5 eV."}}, "run_times": {"this_property": ["Our DFT code, r²SCAN single point (24 atoms, 36 k-points): 22 s on 4 vCPUs (Intel Xeon).", "Our DFT code, HSE06 single point with band energies (24 atoms, 18 k-points, bands at 6 k-points): 99 s on 16 vCPUs (AMD EPYC).", "Our DFT code, r²SCAN single point with band energies (24 atoms, 64 k-points, bands at 4 k-points): 52 s on 4 vCPUs (Intel Xeon).", "Our DFT code, r²SCAN DFPT Γ-point phonons, permittivity and Born charges with their ground state (24 atoms, 36 k-points, further k-points of its own for the field's response): 71 s on 16 vCPUs (AMD EPYC).", "Our DFT code, r²SCAN DFPT Γ-point phonons with their ground state (24 atoms, 100 k-points): 90 s on 16 vCPUs (AMD EPYC).", "pydefect, finite-size charge corrections, 40 runs: 2 to 10 s each on 4 vCPUs (AMD EPYC), summing to 2.4 min.", "Its runs, timed or not, include those on the perfect crystal, and the semilocal search for the defect's structures."]}}